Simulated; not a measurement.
{"material": "Sc on GaSb(001)", "family": "semiconductors under one contact", "design": {"semiconductor": "GaSb", "face": "(001)", "contact": "Sc"}, "name": "Sc on GaSb(001)", "semiconductor": "GaSb", "semiconductor_face": "(001)", "contact": "Sc", "contact_structure": "hcp", "contact_space_group": "P6_3/mmc", "spin": "none, so any magnetic order is left out", "terminating_element": null, "segregated_element": null, "method": "Periodic cells of alternating semiconductor and contact, each with two interfaces and its own orientation of the contact, which takes the strain. The learned potential PET-MAD chose each cell's endings and arrangement. Our DFT code then relaxed all but the semiconductor's middle in r²SCAN (PAW, 480 eV). A barrier joins r²SCAN's Fermi level to the bulk's HSE06 band edges through the electrostatic potential in that middle, with spin–orbit coupling in the valence edge. It and the interface energy are means of the cell's two interfaces. The interface energy is against the bulk semiconductor and the strained contact, whose strain energy is the learned potential's, at the chemical potentials given, which are in the middle of any range that is left free, and against the pure element for any added atoms. That with no reservoir has each cell at the potentials that favour it least, of those that the two crystals allow. A relaxation has settled once its forces are under 0.12 eV/Å and the next step promises under 0.03 eV, or once they are under 0.35 eV/Å and two steps have gained under 0.03 eV.", "check_against_measurements": {"summary": "The calculated electron barriers were compared with 84 published values, for cleanly laid metals and a few silicides on 16 semiconductors, and their difference between two semiconductors under one contact was 0.42 eV off (root mean square), or 0.38 eV without two partly finished cases. Diamond, SiC, GaN and ZnO were then set aside, as their barriers had been 0.6 to 1.2 eV off in separate checks of changing the contact, and on the other eleven it was 0.30 eV off, against 0.58 eV for predicting none, with barriers that were 0.16 eV too low on average, and nearly 0.4 eV on ZnS, ZnTe and CdTe. The difference between two contacts on one III–V crystal was worse than predicting none, and so was that between two nitrides or other such compounds on Si or Ge. On Ge, counting a later comparison, six of the seven contacts that were calculated under 0.35 eV measure 0.49 to 0.60. The ordered alloys, InAs, GaSb, AlSb, AlP, BP, BAs, BeTe, CdSe, the polar faces of CdS, compound contacts on any of these but Si and Ge, hole barriers, interface energies and the effect of changing the face are unchecked.", "properties": {"electron barrier": {"bar": "missed, with an error in a change of 0.42 eV, against a bar of 0.40 and 1.50 for predicting no change, once two partly finished cases are counted", "least_change_taken_as_resolved": "0.45 eV"}}, "failed": {"a barrier's change between two contacts on one III–V crystal": "an error in a change of 0.22 eV, against a bar of 0.40 and 0.17 for predicting no change", "a barrier's change between two nitrides or other such compounds on Si or Ge": "an error in a change of 0.36 eV, against a bar of 0.40 and 0.26 for predicting no change"}}, "notes": ["every interface is clean and at 0 K; the search lets the outer 3 to 4 Å of each crystal mix, which for a reactive metal can take up most or all of the contact, as that may be only 11 Å thick", "the search is short and can miss the lowest arrangement, and the barriers have no image lowering or band bending", "the k-mesh is shifted to leave out the zone's centre, so states at a band's very edge aren't sampled; a negative barrier means that the Fermi level lies in the band, and its size is rough", "VASP supplied the band edges' small steps from the k-mesh to the true extrema, and the spin–orbit shift"], "caution": "Some of these results are doubtful; see the notes after them.", "electron_barrier_eV": 0.05, "hole_barrier_eV": 0.49, "hse06_band_gap_eV": 0.54, "interface_energy_J_per_m2": -1.89, "interface_energy_with_no_reservoir_J_per_m2": -1.81, "values_are": "means over the cells", "cells_without_a_result": 0, "barrier_standard_error_eV": 0.08, "barrier_standard_error_is": "from the difference between a cell's two interfaces", "chemical_potentials_against_the_elements_eV": {"Ga": -0.23, "Sb": -0.23, "Sc": 0.0}, "cells": [{"contact_face": "(10-11)", "contact_strains_percent": [0.4, -5.2], "area_angstrom2": 56.4, "formula": "Ga26Sb28Sc37", "electron_barrier_eV": 0.12, "hole_barrier_eV": 0.42, "interface_energy_J_per_m2": -2.1, "rough_electron_barriers_at_the_semiconductors_upper_and_lower_faces_from_the_field_in_its_middle_eV": [0.02, 0.21], "depth_of_the_deepest_atom_whose_bonding_differs_from_the_bulks_angstrom": 4.6, "k_mesh": [6, 4, 1], "largest_force_eV_per_angstrom": 0.102, "relaxation_settled": true, "thickest_mixed_layer_angstrom": 5.8, "contact_atoms": 37, "contact_atoms_over_3.6_angstrom_from_the_semiconductors": 12, "structure_from_the_learned_potential": {"lattice_angstrom": [[4.336, 4.336, 0.0], [-8.672, 4.336, 0.0], [5.21, -0.848, 41.298]], "species": ["Sc", "Sc", "Sc", "Sc", "Sc", "Sc", "Sb", "Sb", "Ga", "Sb", "Sc", "Sc", "Sc", "Ga", "Sc", "Sc", "Ga", "Sb", "Sc", "Sb", "Sb", "Sb", "Ga", "Ga", "Ga", "Sb", "Sb", "Sb", "Ga", "Ga", "Ga", "Sb", "Sb", "Sb", "Ga", "Ga", "Ga", "Sb", "Sb", "Sb", "Ga", "Ga", "Ga", "Sb", "Sb", "Sb", "Ga", "Ga", "Ga", "Sb", "Sb", "Sb", "Ga", "Ga", "Ga", "Sb", "Sb", "Sb", "Sc", "Ga", "Ga", "Sc", "Sc", "Ga", "Sb", "Ga", "Sc", "Sc", "Sc", "Sb", "Sc", "Ga", "Sb", "Sc", "Sc", "Sc", "Sc", "Sc", "Sc", "Sc", "Sc", "Sc", "Sc", "Sc", "Sc", "Sc", "Sc", "Sc", "Sc", "Sc", "Sc"], "cartesian_positions_angstrom": [[1.08, 3.65, -17.382], [-1.714, 5.131, -17.399], [-6.325, 3.865, -17.398], [-0.57, 0.994, -17.302], [-3.338, 2.531, -17.29], [-4.667, 6.552, -17.25], [-0.949, 3.056, -15.246], [-4.605, 4.324, -15.156], [-2.392, 6.705, -15.065], [2.855, 3.808, -14.903], [-7.362, 5.436, -14.762], [0.446, 5.65, -14.539], [-2.508, 4.461, -13.292], [-4.466, 6.339, -12.718], [-5.944, 3.167, -12.469], [3.41, 4.653, -12.128], [-7.001, 5.92, -12.067], [-3.128, 2.137, -11.778], [-0.042, 3.854, -11.508], [-2.273, 5.291, -10.243], [-6.524, 4.207, -9.838], [2.224, 3.225, -9.796], [-0.061, 4.379, -8.602], [-4.211, 4.449, -8.487], [4.269, 4.331, -8.358], [-4.325, 6.508, -6.83], [-0.071, 2.246, -6.934], [0.058, 6.531, -6.994], [-2.168, 2.168, -5.366], [-2.168, 6.504, -5.366], [2.168, 2.168, -5.366], [-2.168, 4.336, -3.833], [-6.504, 4.336, -3.833], [2.168, 4.336, -3.833], [4.336, 4.336, -2.3], [0.0, 4.336, -2.3], [-4.336, 4.336, -2.3], [0.0, 2.168, -0.766], [0.0, 6.504, -0.766], [-4.336, 6.504, -0.766], [-2.168, 6.504, 0.766], [2.168, 2.168, 0.766], [-2.168, 2.168, 0.766], [-6.504, 4.336, 2.3], [2.168, 4.336, 2.3], [-2.168, 4.336, 2.3], [0.0, 4.336, 3.833], [-4.336, 4.336, 3.833], [0.0, 0.0, 3.833], [0.0, 6.504, 5.366], [-4.336, 6.504, 5.366], [0.0, 2.168, 5.366], [2.238, 2.285, 6.866], [-2.257, 2.222, 6.917], [-2.159, 6.428, 6.948], [-6.599, 4.341, 8.456], [2.19, 4.385, 8.546], [-2.213, 4.346, 8.672], [-0.012, 2.136, 8.594], [-4.636, 5.102, 10.278], [-2.003, 6.888, 10.401], [0.058, 4.529, 10.551], [-4.489, 8.242, 10.866], [-1.623, 2.168, 11.371], [1.602, 2.166, 11.409], [-4.254, 2.651, 11.808], [-2.564, 5.094, 12.226], [1.7, 4.562, 13.367], [-5.743, 4.534, 13.492], [-4.194, 7.422, 13.725], [-0.04, 1.828, 13.847], [-0.771, 5.975, 14.172], [-2.742, 3.213, 14.418], [-3.176, 5.66, 15.933], [2.507, 2.633, 15.967], [-0.348, 4.066, 16.153], [-7.709, 4.383, 16.376], [-2.0, 1.379, 16.545], [-4.813, 2.977, 16.616], [-2.474, 3.726, 18.695], [-5.378, 5.18, 18.634], [0.416, 2.234, 18.627], [0.291, 5.356, 19.04], [-2.613, 6.828, 18.97], [3.178, 3.888, 18.977], [-4.591, 3.241, 21.245], [-7.484, 4.713, 21.272], [-1.71, 1.802, 21.2], [-1.827, 4.972, 21.609], [-4.715, 6.4, 21.532], [1.076, 3.526, 21.569]]}, "structure_relaxed_in_r2scan": {"lattice_angstrom": [[4.336, 4.336, 0.0], [-8.672, 4.336, 0.0], [5.148, -0.898, 41.298]], "species": ["Sc", "Sc", "Sc", "Sc", "Sc", "Sc", "Sb", "Sb", "Ga", "Sb", "Sc", "Sc", "Sc", "Ga", "Sc", "Sc", "Ga", "Sb", "Sc", "Sb", "Sb", "Sb", "Ga", "Ga", "Ga", "Sb", "Sb", "Sb", "Ga", "Ga", "Ga", "Sb", "Sb", "Sb", "Ga", "Ga", "Ga", "Sb", "Sb", "Sb", "Ga", "Ga", "Ga", "Sb", "Sb", "Sb", "Ga", "Ga", "Ga", "Sb", "Sb", "Sb", "Ga", "Ga", "Ga", "Sb", "Sb", "Sb", "Sc", "Ga", "Ga", "Sc", "Sc", "Ga", "Sb", "Ga", "Sc", "Sc", "Sc", "Sb", "Sc", "Ga", "Sb", "Sc", "Sc", "Sc", "Sc", "Sc", "Sc", "Sc", "Sc", "Sc", "Sc", "Sc", "Sc", "Sc", "Sc", "Sc", "Sc", "Sc", "Sc"], "cartesian_positions_angstrom": [[1.106, 3.624, -17.338], [-1.665, 5.129, -17.378], [-6.351, 3.865, -17.415], [-0.608, 1.011, -17.263], [-3.34, 2.561, -17.294], [-4.649, 6.538, -17.101], [-0.893, 3.089, -15.204], [-4.668, 4.261, -15.113], [-2.438, 6.683, -15.044], [2.805, 3.838, -14.834], [-7.397, 5.393, -14.689], [0.433, 5.689, -14.515], [-2.515, 4.43, -13.323], [-4.439, 6.426, -12.768], [-5.941, 3.108, -12.421], [3.484, 4.678, -12.081], [-6.922, 5.853, -12.035], [-3.106, 2.168, -11.717], [-0.013, 3.861, -11.624], [-2.256, 5.249, -10.233], [-6.549, 4.159, -9.818], [2.192, 3.282, -9.804], [-0.071, 4.373, -8.605], [-4.224, 4.435, -8.492], [4.242, 4.339, -8.363], [-4.33, 6.508, -6.841], [-0.06, 2.242, -6.93], [0.052, 6.52, -6.986], [-2.168, 2.168, -5.366], [-2.168, 6.504, -5.366], [2.168, 2.168, -5.366], [-2.168, 4.336, -3.833], [-6.504, 4.336, -3.833], [2.168, 4.336, -3.833], [4.336, 4.336, -2.3], [0.0, 4.336, -2.3], [-4.336, 4.336, -2.3], [0.0, 2.168, -0.766], [0.0, 6.504, -0.766], [-4.336, 6.504, -0.766], [-2.168, 6.504, 0.766], [2.168, 2.168, 0.766], [-2.168, 2.168, 0.766], [-6.504, 4.336, 2.3], [2.168, 4.336, 2.3], [-2.168, 4.336, 2.3], [0.0, 4.336, 3.833], [-4.336, 4.336, 3.833], [0.0, 0.0, 3.833], [0.0, 6.504, 5.366], [-4.336, 6.504, 5.366], [0.0, 2.168, 5.366], [2.245, 2.273, 6.853], [-2.276, 2.244, 6.946], [-2.163, 6.44, 6.947], [-6.65, 4.334, 8.464], [2.226, 4.352, 8.529], [-2.154, 4.398, 8.713], [-0.009, 2.167, 8.575], [-4.585, 5.063, 10.249], [-1.91, 7.001, 10.487], [0.116, 4.54, 10.536], [-4.486, 8.237, 10.837], [-1.574, 2.19, 11.367], [1.589, 2.15, 11.446], [-4.191, 2.632, 11.878], [-2.547, 5.145, 12.207], [1.769, 4.583, 13.295], [-5.773, 4.592, 13.466], [-4.188, 7.441, 13.723], [-0.05, 1.905, 13.872], [-0.725, 5.97, 14.206], [-2.74, 3.269, 14.416], [-3.185, 5.702, 15.983], [2.498, 2.653, 15.946], [-0.344, 4.085, 16.253], [-7.745, 4.453, 16.385], [-2.023, 1.41, 16.562], [-4.826, 3.006, 16.633], [-2.497, 3.736, 18.728], [-5.405, 5.157, 18.644], [0.381, 2.227, 18.658], [0.27, 5.354, 19.034], [-2.65, 6.829, 18.96], [3.136, 3.849, 18.943], [-4.588, 3.219, 21.292], [-7.481, 4.696, 21.297], [-1.73, 1.761, 21.202], [-1.845, 4.98, 21.641], [-4.736, 6.392, 21.531], [1.047, 3.531, 21.609]]}}, {"contact_face": "(0001)", "contact_strains_percent": [6.4, 2.4], "area_angstrom2": 94.0, "formula": "Ga40Sb45Sc50", "electron_barrier_eV": -0.0, "hole_barrier_eV": 0.54, "interface_energy_J_per_m2": -1.9, "rough_electron_barriers_at_the_semiconductors_upper_and_lower_faces_from_the_field_in_its_middle_eV": [-0.15, 0.15], "depth_of_the_deepest_atom_whose_bonding_differs_from_the_bulks_angstrom": 4.6, "k_mesh": [4, 2, 1], "largest_force_eV_per_angstrom": 0.115, "relaxation_settled": true, "thickest_mixed_layer_angstrom": 6.1, "contact_atoms": 50, "contact_atoms_over_3.6_angstrom_from_the_semiconductors": 12, "structure_from_the_learned_potential": {"lattice_angstrom": [[4.336, 4.336, 0.0], [-13.008, 8.672, 0.0], [5.113, -2.614, 38.181]], "species": ["Ga", "Sc", "Sc", "Sc", "Sc", "Sc", "Sc", "Sc", "Sc", "Sc", "Sb", "Ga", "Ga", "Sb", "Sb", "Sb", "Sb", "Sc", "Sc", "Sc", "Ga", "Sc", "Sc", "Sb", "Sc", "Sc", "Sb", "Sb", "Sb", "Ga", "Sb", "Ga", "Ga", "Ga", "Ga", "Ga", "Sb", "Sb", "Sb", "Sb", "Sb", "Ga", "Ga", "Ga", "Ga", "Ga", "Sb", "Sb", "Sb", "Sb", "Sb", "Ga", "Ga", "Ga", "Ga", "Ga", "Sb", "Sb", "Sb", "Sb", "Sb", "Ga", "Ga", "Ga", "Ga", "Ga", "Sb", "Sb", "Sb", "Sb", "Sb", "Ga", "Ga", "Ga", "Ga", "Ga", "Sb", "Sb", "Sb", "Sb", "Sb", "Ga", "Ga", "Ga", "Ga", "Ga", "Sb", "Sb", "Sb", "Sb", "Sb", "Sc", "Sc", "Ga", "Ga", "Ga", "Ga", "Sc", "Sc", "Sc", "Sc", "Sc", "Sb", "Sb", "Sb", "Sb", "Sb", "Sc", "Sc", "Sc", "Sc", "Sc", "Sc", "Sc", "Sc", "Sc", "Ga", "Sc", "Sc", "Sc", "Sc", "Sc", "Sc", "Sc", "Sc", "Sc", "Sc", "Sc", "Sc", "Sc", "Sc", "Sc", "Sc", "Sc", "Sc"], "cartesian_positions_angstrom": [[1.377, 3.646, -16.506], [-8.745, 7.79, -16.052], [-0.648, 5.566, -15.939], [-3.364, 7.92, -15.795], [-8.642, 12.027, -15.934], [-6.144, 9.743, -15.819], [-3.945, 4.392, -15.712], [-1.547, 1.988, -15.77], [-11.003, 9.869, -15.634], [-6.208, 6.397, -15.629], [-8.541, 9.815, -14.038], [-1.663, 4.042, -13.985], [0.878, 3.585, -13.901], [-8.381, 5.879, -13.609], [0.047, 0.644, -13.478], [-4.266, 6.369, -13.384], [0.687, 6.636, -13.404], [-10.64, 7.647, -13.183], [-1.802, 8.365, -12.893], [-6.397, 8.27, -12.833], [-1.92, 5.619, -12.172], [-10.217, 11.169, -12.142], [-1.16, 2.547, -11.737], [-7.422, 10.7, -10.867], [-8.688, 6.381, -10.421], [-0.101, 6.641, -10.294], [2.094, 4.472, -10.15], [-10.649, 8.935, -10.091], [-6.444, 4.502, -10.031], [-6.492, 8.256, -10.027], [-2.203, 4.391, -9.757], [0.013, -0.005, -8.602], [-4.461, 8.566, -8.565], [-8.456, 8.612, -8.448], [0.098, 4.264, -8.357], [-4.433, 4.492, -8.298], [0.011, 2.097, -6.895], [-8.699, 6.419, -6.923], [-8.663, 10.834, -6.959], [-0.0, 6.53, -6.905], [-4.33, 6.602, -6.836], [-6.504, 10.84, -5.366], [-2.168, 6.504, -5.366], [-6.504, 6.504, -5.366], [2.168, 2.168, -5.366], [-2.168, 2.168, -5.366], [-10.84, 8.672, -3.833], [-2.168, 8.672, -3.833], [-6.504, 8.672, -3.833], [2.168, 4.336, -3.833], [-2.168, 4.336, -3.833], [-4.336, 8.672, -2.3], [0.0, 4.336, -2.3], [-4.336, 4.336, -2.3], [-8.672, 8.672, -2.3], [4.336, 4.336, -2.3], [-8.672, 6.504, -0.766], [0.0, 6.504, -0.766], [-4.336, 6.504, -0.766], [-8.672, 10.84, -0.766], [0.0, 2.168, -0.766], [-2.168, 6.504, 0.766], [2.168, 2.168, 0.766], [-2.168, 2.168, 0.766], [-6.504, 6.504, 0.766], [-6.504, 10.84, 0.766], [-2.168, 8.672, 2.3], [2.168, 4.336, 2.3], [-2.168, 4.336, 2.3], [-6.504, 8.672, 2.3], [-10.84, 8.672, 2.3], [0.0, 4.336, 3.833], [-8.672, 8.672, 3.833], [4.336, 4.336, 3.833], [-4.336, 4.336, 3.833], [-4.336, 8.672, 3.833], [0.0, 6.504, 5.366], [-8.672, 10.84, 5.366], [0.0, 2.168, 5.366], [-4.336, 6.504, 5.366], [-8.672, 6.504, 5.366], [2.149, 2.152, 6.892], [-6.496, 6.509, 6.893], [-6.521, 10.815, 6.932], [-2.15, 2.163, 6.899], [-2.155, 6.526, 6.901], [2.124, 4.322, 8.395], [-2.176, 4.339, 8.478], [-10.79, 8.69, 8.518], [-2.358, 8.668, 8.564], [-6.313, 8.648, 8.632], [-8.601, 6.668, 9.124], [-4.406, 6.327, 9.227], [-8.586, 9.848, 9.764], [-4.367, 3.305, 9.796], [-8.751, 12.299, 9.799], [0.029, 5.2, 9.839], [-6.467, 4.442, 11.524], [-6.553, 8.456, 11.632], [2.101, 4.378, 11.652], [-2.069, 4.421, 11.656], [-11.066, 8.586, 11.661], [-8.9, 6.433, 11.976], [-4.182, 6.586, 12.094], [-0.043, 2.191, 12.423], [-8.784, 10.612, 12.504], [0.002, 6.693, 12.583], [-3.943, 9.028, 14.311], [-8.4, 8.143, 14.341], [-4.95, 4.781, 14.383], [-2.188, 6.307, 14.444], [3.773, 4.424, 14.486], [0.42, 4.289, 14.549], [-6.731, 10.997, 14.483], [-10.782, 10.241, 14.533], [-2.317, 2.763, 14.598], [-5.967, 7.278, 14.944], [-4.008, 6.765, 16.993], [-4.92, 3.247, 17.087], [-6.346, 9.202, 17.017], [-7.335, 5.814, 17.012], [-8.844, 11.51, 17.113], [-9.835, 8.242, 17.068], [1.815, 5.205, 17.229], [0.679, 1.935, 17.168], [-1.622, 4.37, 17.145], [-5.597, 5.205, 19.706], [-2.064, 6.248, 19.599], [-7.749, 7.723, 19.716], [-4.592, 8.602, 19.585], [-10.166, 10.174, 19.706], [-6.792, 11.331, 19.566], [0.387, 3.854, 19.797], [-0.586, 0.559, 19.806], [-3.067, 2.892, 19.813]]}, "structure_relaxed_in_r2scan": {"lattice_angstrom": [[4.336, 4.336, 0.0], [-13.008, 8.672, 0.0], [5.091, -2.562, 38.13]], "species": ["Ga", "Sc", "Sc", "Sc", "Sc", "Sc", "Sc", "Sc", "Sc", "Sc", "Sb", "Ga", "Ga", "Sb", "Sb", "Sb", "Sb", "Sc", "Sc", "Sc", "Ga", "Sc", "Sc", "Sb", "Sc", "Sc", "Sb", "Sb", "Sb", "Ga", "Sb", "Ga", "Ga", "Ga", "Ga", "Ga", "Sb", "Sb", "Sb", "Sb", "Sb", "Ga", "Ga", "Ga", "Ga", "Ga", "Sb", "Sb", "Sb", "Sb", "Sb", "Ga", "Ga", "Ga", "Ga", "Ga", "Sb", "Sb", "Sb", "Sb", "Sb", "Ga", "Ga", "Ga", "Ga", "Ga", "Sb", "Sb", "Sb", "Sb", "Sb", "Ga", "Ga", "Ga", "Ga", "Ga", "Sb", "Sb", "Sb", "Sb", "Sb", "Ga", "Ga", "Ga", "Ga", "Ga", "Sb", "Sb", "Sb", "Sb", "Sb", "Sc", "Sc", "Ga", "Ga", "Ga", "Ga", "Sc", "Sc", "Sc", "Sc", "Sc", "Sb", "Sb", "Sb", "Sb", "Sb", "Sc", "Sc", "Sc", "Sc", "Sc", "Sc", "Sc", "Sc", "Sc", "Ga", "Sc", "Sc", "Sc", "Sc", "Sc", "Sc", "Sc", "Sc", "Sc", "Sc", "Sc", "Sc", "Sc", "Sc", "Sc", "Sc", "Sc", "Sc"], "cartesian_positions_angstrom": [[1.374, 3.579, -16.506], [-8.802, 8.028, -16.346], [-0.613, 5.531, -16.027], [-3.366, 7.886, -15.85], [-8.725, 11.968, -15.863], [-6.113, 9.82, -15.82], [-3.997, 4.4, -15.793], [-1.568, 1.98, -15.717], [-11.064, 9.796, -15.582], [-6.29, 6.441, -15.676], [-8.564, 9.743, -14.027], [-1.702, 4.151, -13.979], [0.823, 3.48, -13.925], [-8.384, 5.885, -13.597], [0.018, 0.603, -13.438], [-4.292, 6.383, -13.441], [0.603, 6.622, -13.476], [-10.631, 7.646, -13.163], [-1.821, 8.373, -12.932], [-6.39, 8.299, -12.84], [-2.067, 5.635, -12.063], [-10.283, 11.148, -12.162], [-1.292, 2.522, -11.797], [-7.454, 10.65, -10.872], [-8.652, 6.415, -10.518], [-0.15, 6.653, -10.369], [2.144, 4.459, -10.114], [-10.59, 8.887, -10.128], [-6.466, 4.459, -10.052], [-6.481, 8.227, -10.027], [-2.185, 4.334, -9.713], [0.063, 0.0, -8.587], [-4.472, 8.604, -8.559], [-8.414, 8.6, -8.421], [0.14, 4.279, -8.342], [-4.449, 4.478, -8.301], [0.026, 2.102, -6.886], [-8.697, 6.418, -6.895], [-8.655, 10.831, -6.949], [-0.003, 6.527, -6.89], [-4.335, 6.608, -6.849], [-6.504, 10.84, -5.366], [-2.168, 6.504, -5.366], [-6.504, 6.504, -5.366], [2.168, 2.168, -5.366], [-2.168, 2.168, -5.366], [-10.84, 8.672, -3.833], [-2.168, 8.672, -3.833], [-6.504, 8.672, -3.833], [2.168, 4.336, -3.833], [-2.168, 4.336, -3.833], [-4.336, 8.672, -2.3], [0.0, 4.336, -2.3], [-4.336, 4.336, -2.3], [-8.672, 8.672, -2.3], [4.336, 4.336, -2.3], [-8.672, 6.504, -0.766], [0.0, 6.504, -0.766], [-4.336, 6.504, -0.766], [-8.672, 10.84, -0.766], [0.0, 2.168, -0.766], [-2.168, 6.504, 0.766], [2.168, 2.168, 0.766], [-2.168, 2.168, 0.766], [-6.504, 6.504, 0.766], [-6.504, 10.84, 0.766], [-2.168, 8.672, 2.3], [2.168, 4.336, 2.3], [-2.168, 4.336, 2.3], [-6.504, 8.672, 2.3], [-10.84, 8.672, 2.3], [0.0, 4.336, 3.833], [-8.672, 8.672, 3.833], [4.336, 4.336, 3.833], [-4.336, 4.336, 3.833], [-4.336, 8.672, 3.833], [0.0, 6.504, 5.366], [-8.672, 10.84, 5.366], [0.0, 2.168, 5.366], [-4.336, 6.504, 5.366], [-8.672, 6.504, 5.366], [2.156, 2.158, 6.904], [-6.499, 6.511, 6.904], [-6.526, 10.763, 6.925], [-2.156, 2.207, 6.91], [-2.152, 6.583, 6.886], [2.147, 4.35, 8.404], [-2.211, 4.4, 8.49], [-10.774, 8.667, 8.512], [-2.382, 8.644, 8.634], [-6.34, 8.665, 8.683], [-8.592, 6.641, 9.169], [-4.466, 6.355, 9.244], [-8.638, 9.799, 9.84], [-4.367, 3.301, 9.816], [-8.729, 12.276, 9.806], [0.031, 5.172, 9.836], [-6.514, 4.383, 11.537], [-6.604, 8.501, 11.626], [2.138, 4.378, 11.727], [-2.138, 4.425, 11.621], [-11.006, 8.63, 11.652], [-8.882, 6.444, 12.056], [-4.272, 6.574, 12.154], [-0.042, 2.209, 12.413], [-8.776, 10.71, 12.554], [-0.046, 6.671, 12.573], [-4.013, 8.941, 14.315], [-8.406, 8.203, 14.363], [-5.038, 4.793, 14.439], [-2.215, 6.247, 14.452], [3.755, 4.5, 14.576], [0.437, 4.296, 14.57], [-6.724, 10.996, 14.555], [-10.756, 10.273, 14.575], [-2.333, 2.77, 14.53], [-6.019, 7.277, 15.083], [-4.001, 6.655, 17.076], [-4.942, 3.181, 17.04], [-6.405, 9.183, 17.112], [-7.449, 5.75, 17.021], [-8.85, 11.472, 17.148], [-9.874, 8.245, 17.062], [1.798, 5.192, 17.268], [0.693, 1.926, 17.211], [-1.628, 4.287, 17.136], [-5.773, 5.104, 19.615], [-1.832, 6.235, 19.532], [-7.787, 7.694, 19.741], [-4.587, 8.356, 19.682], [-10.15, 10.17, 19.681], [-6.743, 11.355, 19.551], [0.409, 3.843, 19.772], [-0.568, 0.57, 19.743], [-3.009, 2.952, 19.745]]}}, {"contact_face": "(0001)", "contact_strains_percent": [2.4, -4.3], "area_angstrom2": 112.8, "formula": "Ga49Sb54Sc72", "electron_barrier_eV": 0.03, "hole_barrier_eV": 0.5, "interface_energy_J_per_m2": -1.68, "rough_electron_barriers_at_the_semiconductors_upper_and_lower_faces_from_the_field_in_its_middle_eV": [-0.14, 0.21], "k_mesh": [4, 2, 1], "largest_force_eV_per_angstrom": 0.118, "relaxation_settled": true, "thickest_mixed_layer_angstrom": 4.8, "contact_atoms": 72, "contact_atoms_over_3.6_angstrom_from_the_semiconductors": 28, "structure_from_the_learned_potential": {"lattice_angstrom": [[4.336, 8.672, 0.0], [-8.672, 8.672, 0.0], [2.402, -6.102, 40.695]], "species": ["Sc", "Sc", "Sc", "Sc", "Sc", "Sc", "Sc", "Sc", "Sc", "Sc", "Sc", "Sc", "Sb", "Sb", "Sb", "Sb", "Sc", "Sc", "Sc", "Sc", "Sc", "Sc", "Sc", "Sb", "Sc", "Ga", "Sb", "Ga", "Ga", "Ga", "Ga", "Ga", "Sc", "Sc", "Ga", "Sc", "Sc", "Sc", "Sb", "Sb", "Sb", "Sb", "Sb", "Sb", "Ga", "Ga", "Ga", "Ga", "Ga", "Ga", "Sb", "Sb", "Sb", "Sb", "Sb", "Sb", "Ga", "Ga", "Ga", "Ga", "Ga", "Ga", "Sb", "Sb", "Sb", "Sb", "Sb", "Sb", "Ga", "Ga", "Ga", "Ga", "Ga", "Ga", "Sb", "Sb", "Sb", "Sb", "Sb", "Sb", "Ga", "Ga", "Ga", "Ga", "Ga", "Ga", "Sb", "Sb", "Sb", "Sb", "Sb", "Sb", "Ga", "Ga", "Ga", "Ga", "Ga", "Ga", "Sb", "Sb", "Sb", "Sb", "Sb", "Sb", "Ga", "Ga", "Ga", "Ga", "Ga", "Ga", "Sb", "Sb", "Sb", "Sb", "Sb", "Sb", "Ga", "Ga", "Ga", "Ga", "Sc", "Sc", "Sc", "Sc", "Sc", "Sc", "Sc", "Sc", "Sc", "Sc", "Sc", "Sb", "Sb", "Sb", "Ga", "Ga", "Sb", "Sb", "Sb", "Sc", "Sc", "Sc", "Sc", "Sc", "Sc", "Sc", "Sc", "Sc", "Sc", "Sc", "Sc", "Sc", "Sc", "Sc", "Sc", "Sc", "Sc", "Sc", "Sc", "Sc", "Sc", "Sc", "Sc", "Sc", "Sc", "Sc", "Sc", "Sc", "Sc", "Sc", "Sc", "Sc", "Sc", "Sc", "Sc"], "cartesian_positions_angstrom": [[0.862, 3.714, -17.711], [-2.554, 3.711, -17.641], [-0.72, 0.919, -17.566], [-1.571, 12.312, -17.556], [2.058, 6.702, -17.527], [-1.192, 6.557, -17.506], [-3.472, 15.307, -17.513], [-6.223, 9.595, -17.468], [-2.932, 9.469, -17.349], [-4.665, 12.371, -17.372], [0.39, 9.493, -17.083], [-4.594, 6.587, -17.11], [-0.659, 4.29, -15.433], [0.105, 12.754, -15.331], [-6.642, 7.954, -15.134], [-2.828, 7.846, -14.914], [2.398, 4.871, -14.929], [3.212, 7.905, -14.863], [-2.781, 13.603, -14.817], [-0.021, 7.035, -14.682], [-4.693, 10.536, -14.505], [-1.51, 10.514, -14.388], [0.832, 2.035, -14.316], [0.8, 9.236, -13.236], [-2.316, 3.14, -13.164], [-0.034, 4.753, -12.794], [-4.471, 14.717, -12.723], [-0.526, 13.144, -12.679], [3.81, 9.183, -12.501], [-6.228, 12.349, -12.436], [-2.97, 11.784, -12.416], [-3.744, 9.053, -12.313], [-6.048, 7.002, -12.277], [-2.452, 6.441, -12.193], [-6.321, 9.869, -12.102], [1.656, 6.755, -11.824], [-0.123, 10.795, -10.729], [0.105, 2.52, -10.653], [-2.335, 4.304, -10.224], [-2.259, 13.172, -10.175], [-2.102, 8.547, -10.146], [2.403, 8.932, -10.058], [2.076, 4.651, -9.861], [-6.484, 8.585, -9.83], [-0.097, 12.955, -8.515], [0.094, 8.681, -8.521], [-4.331, 12.999, -8.472], [-4.2, 8.674, -8.46], [-0.207, 4.356, -8.447], [-4.333, 17.332, -8.306], [-0.005, 2.204, -6.871], [-0.013, 6.525, -6.941], [-0.008, 10.823, -6.917], [-4.333, 6.467, -6.946], [-4.315, 10.835, -6.92], [-4.331, 15.135, -6.873], [-2.168, 15.176, -5.366], [-6.504, 10.84, -5.366], [2.168, 6.504, -5.366], [2.168, 10.84, -5.366], [-2.168, 6.504, -5.366], [-2.168, 10.84, -5.366], [-6.504, 8.672, -3.833], [-6.504, 13.008, -3.833], [2.168, 8.672, -3.833], [-2.168, 4.336, -3.833], [-2.168, 8.672, -3.833], [-2.168, 13.008, -3.833], [0.0, 13.008, -2.3], [-4.336, 8.672, -2.3], [-4.336, 13.008, -2.3], [4.336, 8.672, -2.3], [0.0, 4.336, -2.3], [0.0, 8.672, -2.3], [-4.336, 6.504, -0.766], [-4.336, 10.84, -0.766], [-4.336, 15.176, -0.766], [0.0, 2.168, -0.766], [0.0, 6.504, -0.766], [0.0, 10.84, -0.766], [2.168, 10.84, 0.766], [-2.168, 6.504, 0.766], [-2.168, 10.84, 0.766], [-2.168, 15.176, 0.766], [-6.504, 10.84, 0.766], [2.168, 6.504, 0.766], [-2.168, 4.336, 2.3], [-2.168, 8.672, 2.3], [-2.168, 13.008, 2.3], [-6.504, 8.672, 2.3], [-6.504, 13.008, 2.3], [2.168, 8.672, 2.3], [4.336, 8.672, 3.833], [0.0, 4.336, 3.833], [0.0, 8.672, 3.833], [0.0, 13.008, 3.833], [-4.336, 8.672, 3.833], [-4.336, 13.008, 3.833], [0.0, 2.168, 5.366], [0.0, 6.504, 5.366], [0.0, 10.84, 5.366], [-4.336, 6.504, 5.366], [-4.336, 10.84, 5.366], [-4.336, 15.176, 5.366], [-2.169, 15.155, 6.898], [-6.498, 10.817, 6.941], [2.162, 6.383, 6.875], [2.165, 10.797, 6.821], [-2.167, 6.601, 6.808], [-2.167, 10.966, 6.976], [-2.138, 4.387, 8.286], [2.018, 8.599, 8.33], [-2.074, 8.664, 8.451], [-6.442, 8.602, 8.529], [-6.369, 12.984, 8.624], [-2.235, 13.179, 8.698], [-4.452, 16.834, 9.946], [-0.069, 4.31, 10.017], [-4.101, 4.295, 10.088], [-4.224, 8.792, 10.22], [-1.898, 2.088, 10.183], [-1.828, 10.827, 10.354], [1.696, 6.644, 10.468], [-7.21, 10.487, 10.695], [-2.144, 6.695, 10.661], [-4.444, 13.287, 10.855], [-5.394, 6.391, 11.468], [3.766, 8.174, 12.594], [-4.055, 10.182, 12.62], [0.279, 11.864, 12.628], [-0.193, 4.843, 12.685], [-1.201, 9.256, 12.782], [-2.462, 12.754, 12.877], [-6.38, 11.898, 13.096], [0.972, 7.496, 13.087], [2.856, 5.762, 13.106], [-1.458, 2.206, 13.006], [-6.416, 8.559, 13.133], [-3.021, 5.872, 13.298], [0.878, 9.834, 15.062], [-4.34, 13.03, 15.162], [-0.879, 7.159, 15.161], [-4.117, 7.735, 15.197], [-2.272, 10.467, 15.317], [-0.858, 13.352, 15.316], [-2.058, 4.061, 15.352], [-2.993, 15.899, 15.483], [2.472, 7.222, 15.504], [-0.135, 1.415, 15.417], [1.128, 4.465, 15.527], [-5.667, 10.289, 15.551], [-4.055, 9.256, 17.977], [-2.411, 6.232, 17.86], [-0.512, 3.348, 18.039], [-7.369, 9.186, 18.037], [-5.554, 6.389, 17.916], [0.521, 11.944, 17.876], [2.382, 9.181, 17.971], [-4.539, 14.952, 18.036], [-2.698, 12.188, 17.911], [-0.858, 9.1, 17.882], [0.833, 6.284, 18.07], [-5.935, 12.13, 18.038], [-3.908, 7.327, 20.546], [-2.147, 4.395, 20.636], [-0.423, 1.457, 20.713], [-2.862, 15.95, 20.559], [-1.046, 13.072, 20.535], [0.715, 10.158, 20.626], [2.501, 7.31, 20.622], [-4.347, 13.041, 20.67], [-2.509, 10.229, 20.538], [-0.76, 7.272, 20.577], [1.101, 4.333, 20.704], [-5.808, 10.189, 20.644]]}, "structure_relaxed_in_r2scan": {"lattice_angstrom": [[4.336, 8.672, 0.0], [-8.672, 8.672, 0.0], [2.358, -6.152, 40.598]], "species": ["Sc", "Sc", "Sc", "Sc", "Sc", "Sc", "Sc", "Sc", "Sc", "Sc", "Sc", "Sc", "Sb", "Sb", "Sb", "Sb", "Sc", "Sc", "Sc", "Sc", "Sc", "Sc", "Sc", "Sb", "Sc", "Ga", "Sb", "Ga", "Ga", "Ga", "Ga", "Ga", "Sc", "Sc", "Ga", "Sc", "Sc", "Sc", "Sb", "Sb", "Sb", "Sb", "Sb", "Sb", "Ga", "Ga", "Ga", "Ga", "Ga", "Ga", "Sb", "Sb", "Sb", "Sb", "Sb", "Sb", "Ga", "Ga", "Ga", "Ga", "Ga", "Ga", "Sb", "Sb", "Sb", "Sb", "Sb", "Sb", "Ga", "Ga", "Ga", "Ga", "Ga", "Ga", "Sb", "Sb", "Sb", "Sb", "Sb", "Sb", "Ga", "Ga", "Ga", "Ga", "Ga", "Ga", "Sb", "Sb", "Sb", "Sb", "Sb", "Sb", "Ga", "Ga", "Ga", "Ga", "Ga", "Ga", "Sb", "Sb", "Sb", "Sb", "Sb", "Sb", "Ga", "Ga", "Ga", "Ga", "Ga", "Ga", "Sb", "Sb", "Sb", "Sb", "Sb", "Sb", "Ga", "Ga", "Ga", "Ga", "Sc", "Sc", "Sc", "Sc", "Sc", "Sc", "Sc", "Sc", "Sc", "Sc", "Sc", "Sb", "Sb", "Sb", "Ga", "Ga", "Sb", "Sb", "Sb", "Sc", "Sc", "Sc", "Sc", "Sc", "Sc", "Sc", "Sc", "Sc", "Sc", "Sc", "Sc", "Sc", "Sc", "Sc", "Sc", "Sc", "Sc", "Sc", "Sc", "Sc", "Sc", "Sc", "Sc", "Sc", "Sc", "Sc", "Sc", "Sc", "Sc", "Sc", "Sc", "Sc", "Sc", "Sc", "Sc"], "cartesian_positions_angstrom": [[0.869, 3.772, -17.711], [-2.578, 3.707, -17.619], [-0.72, 0.991, -17.552], [-1.552, 12.346, -17.547], [2.075, 6.75, -17.552], [-1.182, 6.571, -17.536], [-3.48, 15.296, -17.504], [-6.244, 9.602, -17.468], [-2.929, 9.498, -17.358], [-4.649, 12.36, -17.339], [0.4, 9.504, -17.069], [-4.631, 6.621, -17.085], [-0.69, 4.26, -15.436], [0.114, 12.78, -15.295], [-6.657, 7.955, -15.122], [-2.753, 7.834, -14.973], [2.389, 4.888, -14.948], [3.183, 7.932, -14.874], [-2.77, 13.63, -14.803], [0.021, 7.018, -14.725], [-4.701, 10.529, -14.442], [-1.515, 10.52, -14.396], [0.82, 2.019, -14.292], [0.776, 9.224, -13.209], [-2.326, 3.119, -13.175], [0.002, 4.74, -12.858], [-4.5, 14.693, -12.726], [-0.542, 13.147, -12.682], [3.87, 9.105, -12.478], [-6.253, 12.327, -12.437], [-2.976, 11.773, -12.411], [-3.782, 9.005, -12.329], [-6.116, 6.997, -12.227], [-2.492, 6.446, -12.234], [-6.337, 9.861, -12.059], [1.664, 6.749, -11.846], [-0.144, 10.745, -10.733], [0.152, 2.515, -10.67], [-2.348, 4.295, -10.282], [-2.252, 13.199, -10.172], [-2.098, 8.533, -10.153], [2.381, 8.968, -10.074], [2.085, 4.676, -9.864], [-6.481, 8.59, -9.784], [-0.086, 12.967, -8.512], [0.079, 8.68, -8.477], [-4.321, 12.982, -8.485], [-4.188, 8.676, -8.45], [-0.225, 4.363, -8.454], [-4.352, 17.332, -8.303], [-0.006, 2.2, -6.866], [-0.012, 6.511, -6.922], [-0.009, 10.837, -6.895], [-4.328, 6.471, -6.938], [-4.314, 10.835, -6.908], [-4.34, 15.122, -6.873], [-2.168, 15.176, -5.366], [-6.504, 10.84, -5.366], [2.168, 6.504, -5.366], [2.168, 10.84, -5.366], [-2.168, 6.504, -5.366], [-2.168, 10.84, -5.366], [-6.504, 8.672, -3.833], [-6.504, 13.008, -3.833], [2.168, 8.672, -3.833], [-2.168, 4.336, -3.833], [-2.168, 8.672, -3.833], [-2.168, 13.008, -3.833], [0.0, 13.008, -2.3], [-4.336, 8.672, -2.3], [-4.336, 13.008, -2.3], [4.336, 8.672, -2.3], [0.0, 4.336, -2.3], [0.0, 8.672, -2.3], [-4.336, 6.504, -0.766], [-4.336, 10.84, -0.766], [-4.336, 15.176, -0.766], [0.0, 2.168, -0.766], [0.0, 6.504, -0.766], [0.0, 10.84, -0.766], [2.168, 10.84, 0.766], [-2.168, 6.504, 0.766], [-2.168, 10.84, 0.766], [-2.168, 15.176, 0.766], [-6.504, 10.84, 0.766], [2.168, 6.504, 0.766], [-2.168, 4.336, 2.3], [-2.168, 8.672, 2.3], [-2.168, 13.008, 2.3], [-6.504, 8.672, 2.3], [-6.504, 13.008, 2.3], [2.168, 8.672, 2.3], [4.336, 8.672, 3.833], [0.0, 4.336, 3.833], [0.0, 8.672, 3.833], [0.0, 13.008, 3.833], [-4.336, 8.672, 3.833], [-4.336, 13.008, 3.833], [0.0, 2.168, 5.366], [0.0, 6.504, 5.366], [0.0, 10.84, 5.366], [-4.336, 6.504, 5.366], [-4.336, 10.84, 5.366], [-4.336, 15.176, 5.366], [-2.163, 15.143, 6.909], [-6.503, 10.789, 6.95], [2.167, 6.392, 6.883], [2.17, 10.827, 6.812], [-2.172, 6.593, 6.82], [-2.171, 10.956, 6.981], [-2.157, 4.379, 8.29], [1.954, 8.629, 8.32], [-2.074, 8.657, 8.466], [-6.447, 8.59, 8.533], [-6.384, 12.967, 8.61], [-2.247, 13.15, 8.683], [-4.482, 16.904, 9.908], [-0.074, 4.327, 9.984], [-4.136, 4.253, 10.062], [-4.261, 8.776, 10.209], [-1.88, 2.092, 10.185], [-1.866, 10.819, 10.368], [1.736, 6.636, 10.429], [-7.213, 10.501, 10.721], [-1.957, 7.009, 10.935], [-4.421, 13.252, 10.868], [-5.315, 6.364, 11.624], [3.743, 8.173, 12.577], [-4.062, 10.231, 12.616], [0.27, 11.922, 12.602], [-0.179, 4.76, 12.696], [-1.244, 9.324, 12.803], [-2.459, 12.828, 12.907], [-6.367, 11.894, 13.122], [0.907, 7.437, 12.992], [2.829, 5.757, 13.08], [-1.502, 2.173, 12.988], [-6.44, 8.602, 13.13], [-2.962, 5.829, 13.361], [0.866, 9.822, 15.029], [-4.341, 13.012, 15.144], [-0.847, 7.106, 15.162], [-4.137, 7.776, 15.112], [-2.29, 10.503, 15.312], [-0.776, 13.363, 15.339], [-1.991, 3.98, 15.384], [-3.013, 15.828, 15.409], [2.496, 7.256, 15.457], [-0.052, 1.384, 15.328], [1.124, 4.479, 15.567], [-5.588, 10.318, 15.567], [-4.063, 9.268, 17.978], [-2.468, 6.148, 17.828], [-0.526, 3.324, 18.065], [-7.38, 9.168, 18.02], [-5.576, 6.433, 17.894], [0.464, 11.867, 17.872], [2.361, 9.183, 17.924], [-4.584, 14.959, 18.01], [-2.732, 12.238, 17.874], [-0.908, 9.038, 17.853], [0.79, 6.284, 18.056], [-5.95, 12.11, 18.002], [-3.869, 7.361, 20.512], [-2.163, 4.377, 20.584], [-0.436, 1.436, 20.646], [-2.863, 15.927, 20.479], [-1.033, 13.107, 20.419], [0.707, 10.123, 20.567], [2.49, 7.314, 20.561], [-4.348, 13.028, 20.608], [-2.475, 10.279, 20.45], [-0.766, 7.239, 20.504], [1.121, 4.324, 20.637], [-5.821, 10.173, 20.55]]}}], "notes_on_the_results": {"notes": ["in cells 2 and 3 the two interfaces together are rich in the semiconductor's anions, as the search could choose among a face's endings and add atoms; a real contact with fewer to draw on could have another barrier", "at electron barriers under 0.20 eV the Fermi level is inside r²SCAN's own conduction band, whose electrons may hold the barrier up", "in all of its cells the two crystals have mixed, so the interface isn't abrupt: the barrier there is that of the mixed layer found, and not of the contact's own crystal and face, and the interface energy includes the heat of that reaction, as far as this thin cell and short search let it go", "the search could add or remove atoms at the chemical potentials given, as if from a reservoir, and the interface energy includes what that gained; had the two crystals been their only source, with pure elements left over, the same cells would give −1.81 J/m², or less if those elements reacted in turn", "the calculated gap is 0.2 to 0.4 eV narrower than the measured one"]}, "run_times": ["structure search with the learned potential PET-MAD, 4 runs (91 to 175 atoms): 317 to 702 s each on 16 vCPUs (AMD EPYC, Intel Xeon).", "r²SCAN relaxation in our DFT code, 2 runs (91 to 135 atoms): 109 to 413 s each on 16 vCPUs (AMD EPYC, Intel Xeon).", "r²SCAN single point in our DFT code (91 atoms): 1,158 s on 16 vCPUs (AMD EPYC).", "r²SCAN single point in our DFT code (135 atoms): 286 s on 16 vCPUs (AMD EPYC).", "r²SCAN relaxation in our DFT code (175 atoms): 263 s on 60 vCPUs (AMD EPYC).", "r²SCAN single point in our DFT code (175 atoms): 219 s on 60 vCPUs (Intel Xeon)."]}